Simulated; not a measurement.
{"formula": "HfCrCo", "space_group": "Amm2", "property": "Bader charges", "method": {"name": "r²SCAN, with Bader's analysis of the density", "program": "our DFT code", "known_error": "In our tests on over 100 crystals, our DFT code's and VASP's mean charges of an element differed by 0.01 e in the median, and by about 0.3 e at most, in perchlorates, where our DFT code's match a calculation with all the electrons."}, "notes": ["Sites are numbered by element in the order of the structure's list, and are given only where an element's atoms differ by 0.05 e or more.", "A Bader charge is not an oxidation state: in a salt it's usually smaller, and in an alloy it also counts how the atoms share the space.", "Our own script averages the atoms' charges, and gives any maximum of the density on a bond between two like atoms of a non-metal or metalloid to those atoms.", "Electrons between the atoms, as in an electride, count as an atom's unless the density has a maximum there.", "The values leave out spin–orbit coupling.", "The remaining notes are on the crystal's structure and ground state.", "r²SCAN puts the magnetic metals Cr, Fe and Co too low in energy beside many of their compounds, so one that has been made can seem unstable, most of all where that element is among its competing phases.", "r²SCAN can give a metal moments that are too large, or that the real one lacks, and can choose the wrong order."], "caution": "The crystal's structure or ground state is in some doubt; see the notes after the results.", "structure": {"cell": {"a": 8.187, "b": 4.885, "c": 8.748}, "sites": [["Hf", "4c", 0.1912, 0, 0], ["Hf", "4c", 0.3165, 0, 0.3309], ["Cr", "2a", 0, 0, 0.4956], ["Cr", "2b", 0.5, 0, 0.829], ["Cr", "4d", 0, 0.244, 0.2482], ["Co", "4c", 0.2511, 0, 0.6633], ["Co", "4e", 0.5, 0.2464, 0.0806]], "relaxed_in": "r²SCAN", "starting_structure": "a calculated one, made by putting other elements into a structure from the Materials Project or the Crystallography Open Database and relaxing it with the learned potential PET-OMat"}, "values": {"mean_charges_e": {"Hf": 1.27, "Cr": -0.29, "Co": -0.98}, "charges_of_unlike_sites_e": {"Cr1": -0.39, "Cr2": -0.04, "Cr3": -0.36, "Co1": -1.09, "Co2": -0.87}, "mean_basin_volumes_Å3": {"Hf": 14.5, "Cr": 14.0, "Co": 15.2}}, "ground_state": {"method": "r²SCAN", "program": "our DFT code", "energy_above_hull_meV_per_atom": 197, "magnetic_order": "ferrimagnetic"}, "notes_on_the_results": {"notes": ["The remaining notes are on the crystal's structure and ground state.", "In its magnetic order, a distortion strains the crystal by up to 1.2% and shifts atoms by up to 0.03 Å, which is averaged out in the structure that is given."]}, "run_times": {"this_property": ["Our DFT code, r²SCAN single point with Bader charges (12 atoms, 480 k-points, spin-polarised): 6.0 min on 16 vCPUs (Intel Xeon)."]}}